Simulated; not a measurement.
{"formula": "Pd7P3", "space_group": "R-3", "property": "plasma frequency and Fermi velocity", "method": {"name": "r²SCAN", "program": "The DFT code and BoltzTraP2 26.3.1", "known_error": "In our tests on 28 metals, its plasma frequencies missed the measured ones by 13% in the median and were mostly too high, most of all in the magnets Fe and FeSn, at 1.7 and 2.6 times the measured."}, "notes": ["BoltzTraP2 interpolated the bands from 903 irreducible k-points. The sums over the Fermi surface are at 300 K, without spin–orbit coupling. The plasma frequency is Drude's, unscreened. All electrons are taken to have one mean free path λ, which isn't calculated. Correlations that make electrons heavier are left out."], "values": {"plasma_frequency_eV": 2.91, "rms_fermi_velocity_1e5_m_per_s": 3.7, "resistivity_times_mean_free_path_1e-16_ohm_m2": 23.2, "lowest_plasma_frequency_eV": 2.87, "highest_plasma_frequency_eV": 3.0, "resistivity_times_mean_free_path_along_best_axis_1e-16_ohm_m2": 21.9, "resistivity_times_mean_free_path_along_worst_axis_1e-16_ohm_m2": 23.8}, "structure": {"cell": {"a": 11.983, "c": 7.127}, "sites": [["Pd", "6c", 0, 0, 0.1987], ["Pd", "18f", 0.0306, 0.2364, 0.3819], ["Pd", "18f", 0.072, 0.5735, 0.6516], ["P", "18f", 0.0089, 0.1931, 0.7177]], "relaxed_in": "r²SCAN", "starting_structure": "a measured one from the Crystallography Open Database"}, "ground_state": {"method": "r²SCAN", "program": "dft", "energy_above_hull_meV_per_atom": 5, "magnetic_order": "none"}, "notes_on_the_results": {"notes": ["The plasma frequency is 2.87 eV in the ab plane and 3.00 along c, with a root mean square of 2.91. On their own k-mesh, these sums have 0.35 states per eV and atom at the Fermi level.", "The resistivity times λ is 23.8 × 10⁻¹⁶ Ω m² in the ab plane and 21.9 along c, with a harmonic mean of 23.2.", "The remaining notes are on the crystal's structure and ground state.", "The crystal's relaxation began in space group R3 with 20 atoms in the primitive cell, and ended within 0.03 Å of the higher symmetry of space group R-3."]}, "run_times": {"this_property": ["r²SCAN single point with band energies, 8 runs (20 atoms, 175 k-points): from 15 s (bands at 50 k-points) to 64 s (bands at 354 k-points) on 16 vCPUs (AMD EPYC), summing to 5.8 min.", "BoltzTraP2, band interpolation and Boltzmann transport, 4 runs (20 atoms, 7 bands): from 4 s (50 irreducible k-points) to 7 s (903 irreducible k-points) on 4 vCPUs (AMD EPYC), summing to 20 s.", "Together these used 95 vCPU-minutes."]}}